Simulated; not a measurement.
{"formula": "Ag8TiS6", "space_group": "Pna2_1", "property": "relaxed structure and formation energy", "method": {"name": "r²SCAN", "program": "dft", "known_error": "On compounds other than oxides and halides in our tests, it missed measured formation enthalpies by 0.06 eV per atom and volumes by 1.6% on average. Its competing phases and elements may have used any of our builds. Put on one zero, their energies agreed within 0.13 meV per atom in nine of ten, but about one magnetic run in fifty ended in another state."}, "notes": ["The hull is built from a list of measured and predicted phases of these elements, in the same method. Most of those were relaxed by a learned potential and then loosely by DFT, which in a few left the potential's cell as it was.", "In our tests the cohesive energies of 22 transition metals missed by 0.4 eV per atom on average, and a compound carries its elements' errors in proportion.", "A label such as Ag1 counts that element's sites, in the structure's order.", "The formation energy is relative to fcc Ag, ω-Ti (lower in r²SCAN than its usual form) and orthorhombic S₈.", "Our list of phases has no other structure of this formula, so none was compared.", "r²SCAN puts Cu's and Ag's filled d levels too high, so such a compound's gap is typically 0.6 to 1.1 eV too narrow, and can close."], "caution": "Some of these results are doubtful; see the notes after them.", "structure": {"cell": {"a": 15.195, "b": 7.483, "c": 10.641}, "sites": [["Ag", "4a", 0.0153, 0.0061, 0], ["Ag", "4a", 0.0464, 0.2232, 0.2279], ["Ag", "4a", 0.0847, 0.6079, 0.5602], ["Ag", "4a", 0.0895, 0.5673, 0.9076], ["Ag", "4a", 0.1268, 0.2295, 0.7587], ["Ag", "4a", 0.2281, 1.0107, 0.9452], ["Ag", "4a", 0.2282, 0.8816, 0.5591], ["Ag", "4a", 0.2377, 0.5537, 0.7284], ["Ti", "4a", 0.1251, 0.7412, 0.2327], ["S", "4a", 0.0024, 0.7176, 0.1099], ["S", "4a", 0.1272, -0.0155, 0.3631], ["S", "4a", 0.1241, 0.8027, 0.7478], ["S", "4a", 0.1192, 0.2623, -0.0038], ["S", "4a", 0.121, 0.4856, 0.347], ["S", "4a", 0.2448, 0.7399, 0.1023]], "relaxed_in": "r²SCAN", "before_relaxation": {"source": "a measured one from the Crystallography Open Database", "space_group": "Pna2_1", "cell": {"a": 15.095, "b": 7.462, "c": 10.641}, "sites": [["Ag", "4a", 0.021, 0.015, 0], ["Ag", "4a", 0.0581, 0.227, 0.247], ["Ag", "4a", 0.073, 0.608, 0.569], ["Ag", "4a", 0.08, 0.568, 0.918], ["Ag", "4a", 0.1219, 0.212, 0.77], ["Ag", "4a", 0.226, 0.996, 0.97], ["Ag", "4a", 0.2324, 0.871, 0.577], ["Ag", "4a", 0.2339, 0.565, 0.765], ["Ti", "4a", 0.139, 0.744, 0.258], ["S", "4a", 0.021, 0.717, 0.138], ["S", "4a", 0.12, 0.013, 0.399], ["S", "4a", 0.123, 0.807, 0.785], ["S", "4a", 0.127, 0.266, 0.029], ["S", "4a", 0.131, 0.45, 0.353], ["S", "4a", 0.234, 0.725, 0.101]]}}, "values": {"formation_energy_eV_per_atom": -0.395, "energy_above_hull_meV_per_atom": 4, "cohesive_energy_eV_per_atom": 3.42, "band_gap_eV": 0.95, "gap_is_direct": true, "least_direct_gap_eV": 0.95, "density_g_per_cm3": 6.06, "volume_Å3_per_atom": 20.16, "magnetic_order": "none", "dimensions_of_bonding": 3, "is_polar": true, "nearest_neighbours_Å": {"Ti–S": 2.27, "Ag–S": 2.46}, "neighbours": {"Ag1": "3 S (1 at 2.46, 1 at 2.48 and 1 at 2.61 Å) and 1 Ag at 2.96 Å [AgS₃, flat, with angles of 103, 120 and 137°]", "Ag2": "4 S (2 at 2.60, 1 at 2.61 and 1 at 2.72 Å) and 3 Ag (2 at 2.96 and 1 at 3.22 Å) [AgS₄, with angles of 92 to 119°]", "Ag3": "4 S (3 at 2.51 to 2.82 and 1 at 3.32 Å) and 6 Ag at 2.96 to 3.37 Å [1 more S at 3.57 Å]", "Ag4": "5 S (3 at 2.50 to 2.77 and 2 at 3.29 to 3.40 Å) and 4 Ag at 2.95 to 3.37 Å [1 more S at 4.07 Å]", "Ag5": "4 S (3 at 2.54 to 2.57 and 1 at 3.20 Å) and 3 Ag (1 at 2.97, 1 at 3.00 and 1 at 3.04 Å) [AgS₄, with angles of 91 to 133°]", "Ag6": "4 S (3 at 2.53 to 2.64 and 1 at 3.05 Å) and 4 Ag at 3.00 to 3.18 Å", "Ag7": "4 S at 2.57 to 2.75 Å and 3 Ag (1 at 2.99, 1 at 3.05 and 1 at 3.10 Å) [AgS₄, with angles of 86 to 132°]", "Ag8": "3 S (1 at 2.55, 1 at 2.56 and 1 at 2.72 Å), 5 Ag at 2.95 to 3.08 Å and 1 Ti at 3.13 Å", "Ti": "4 S (1 at 2.27, 1 at 2.28 and 2 at 2.29 Å) and 1 Ag at 3.13 Å [TiS₄ tetrahedron, angles 103 to 115°]", "S1 and S2": "1 Ti at 2.28 to 2.29 Å and 4 Ag at 2.46 to 2.82 Å", "S3": "7 Ag (5 at 2.50 to 2.62 and 2 at 3.05 to 3.20 Å)", "S4": "7 Ag (6 at 2.48 to 2.72 and 1 at 3.32 Å)", "S5": "1 Ti at 2.27 Å and 4 Ag (3 at 2.51 to 2.60 and 1 at 3.29 Å)", "S6": "1 Ti at 2.29 Å and 5 Ag (4 at 2.57 to 2.75 and 1 at 3.40 Å)"}, "lowest_mixture_of_other_formulas": [{"formula": "Ag2S", "space_group": "Cmcm", "share_of_atoms": 0.8, "formation_energy_eV_per_atom": -0.125, "structure_is_from": "the Materials Project"}, {"formula": "TiS2", "space_group": "P-3m1", "share_of_atoms": 0.2, "formation_energy_eV_per_atom": -1.498, "structure_is_from": "the Materials Project"}], "energy_above_that_mixture_meV_per_atom": 4}, "measured": ["Measured at an unlisted temperature: a = 15.095 Å, b = 7.462 Å and c = 10.641 Å (Solid State Ionics 154, 723, 2002; COD 1509988). The relaxed volume is 0.9% larger. In the measured cell, the relaxed fractional coordinates put the farthest atom 0.34 Å from its measured place. One Ag atom's nearest neighbours in the measured crystal include S at 2.29 Å, and in the relaxed one those two lie 2.60 Å apart.", "Measured: volume 19.98 Å³/atom (diffraction)."], "notes_on_the_results": {"notes": ["DFT reaches this structure both by itself and after a learned potential has taken the relaxation's first steps. No distortion of lower symmetry was looked for, except any that an order of spins or orbitals brings, so the crystal may be unstable against one.", "The crystal's relaxation moved far from the starting structure.", "Through its 3 to 5 S, each Ag shares a face with 0 to 1 Ag, edges with 0 to 3 Ag and 0 to 1 Ti, and corners with 12 to 15 Ag (Ag–S–Ag 68 to 167°) and 0 to 2 Ti. Through its 4 S, Ti shares edges with 2 Ag, and corners with 13 Ag.", "The relaxed crystal is itself among the listed phases, one from the Materials Project, and the Materials Project or the COD lists a sample in its space group.", "No moments survive from a start with parallel spins.", "The band gap is direct, at Γ. The valence bands are as high at a point near k = (0.33, 0, 0), to within 0.01 eV. Here k is in the reciprocal axes of the conventional cell."]}, "run_times": {"relaxation_and_ground_state": ["The learned potential PET-MAD, first guess at the structure, which DFT may not use (60 atoms): 13 s on 4 vCPUs (Intel Xeon).", "r²SCAN single point, 5 runs (60 atoms): from 1.9 min (36 k-points) to 3.0 min (12 k-points, spin-polarised) on 4 vCPUs, summing to 12 min.", "r²SCAN relaxation (60 atoms, 16 k-points, 8 steps): 3.5 min on 4 vCPUs (AMD EPYC 9R45).", "r²SCAN relaxation (60 atoms, 12 k-points, 6 steps): 71 s on 16 vCPUs (AMD EPYC).", "r²SCAN single point with band energies (60 atoms, 24 k-points, bands at 42 k-points): 1.9 min on 16 vCPUs (Intel Xeon Platinum 8488C).", "r²SCAN single point with band energies (60 atoms, 24 k-points, bands at 12 k-points): 6.7 min on 4 vCPUs (Intel Xeon Platinum 8375C).", "Together these used 2.3 vCPU-hours."]}}